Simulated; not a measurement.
{"formula": "BaGdCuTe3", "space_group": "Cmcm", "property": "refractive index and optical absorption", "method": {"name": "r²SCAN+rVV10 by independent particles, moved to HSE06's gap, without excitons, local fields, phonons or spin–orbit coupling", "program": "dft", "known_error": "We have no test on magnets, and in our tests on 54 other crystals with direct gaps over 1.2 eV, it missed the refractive index measured below the gap by 3% on average."}, "notes": ["In a magnet one shift for all transitions is crude, and those within an ion's own shell, which colour many such crystals, are missing. If p, d or f levels of Te form a band edge, spin–orbit coupling mixes them, which can brighten a weak or forbidden transition, though not one that parity forbids, and can shrink the spread between polarisations. r²SCAN+rVV10 misplaces the f levels of Gd, so the transitions from or to them are unreliable.", "The onsets share the error of HSE06's gap. In our tests on 80 compounds of Cu or Ag, HSE06 missed the measured gap by 0.35 eV on average, and was usually too narrow.", "Coordinates of k are in the reciprocal axes of the conventional cell.", "The remaining notes are on the crystal's structure and ground state.", "Without spin–orbit coupling, a narrow gap in r²SCAN+rVV10 of a compound of Sb, Te, Hg or Tl can be too wide as well as too narrow.", "With spin–orbit coupling a gap in r²SCAN+rVV10 is usually too narrow, so it needn't be nearer the real one than the gap without.", "r²SCAN+rVV10 can choose the wrong magnetic order, or give one to a crystal that really has none."], "caution": "Some of these results are doubtful; see the notes after them.", "structure": {"cell": {"a": 4.427, "b": 14.799, "c": 11.428}, "sites": [["Ba", "4c", 0, 0.2513, 0.25], ["Gd", "4a", 0, 0, 0], ["Cu", "4c", 0, 0.5331, 0.25], ["Te", "4c", 0, 0.9306, 0.25], ["Te", "8f", 0, 0.3618, 0.5633]], "relaxed_in": "r²SCAN+rVV10", "starting_structure": "a calculated one from the Materials Project"}, "values": {"refractive_index_at_long_wavelengths": 2.85, "electronic_permittivity": 8.15, "refractive_index_at_589_nm": 3.27, "refractive_index_at_589_nm_by_polarisation": {"along a": 3.3, "along b": 3.12, "along c": 3.39}, "birefringence_at_long_wavelengths": 0.103, "birefringence_at_589_nm": 0.279, "abbe_number": null, "onset_of_direct_absorption_at_1_per_μm_eV": 1.68, "onset_above_band_gap_eV": 0.54, "onset_of_direct_absorption_at_10_per_μm_eV": 2.62, "direct_absorption_at_589_nm_per_μm": 2.6, "efficiency_of_an_ideal_solar_cell_0.5_μm_thick_by_direct_absorption_percent": 18.0}, "ground_state": {"method": "r²SCAN+rVV10", "program": "dft", "energy_above_hull_meV_per_atom": 0, "magnetic_order": "antiferromagnetic", "kind_of_order_is_decided_in_this_method": false}, "notes_on_the_results": {"notes": ["Every transition is moved up by 0.37 eV, which makes the least direct gap 1.46 eV, as in HSE06. The band gap in HSE06 is 1.15 eV, and without phonons nothing is absorbed between the two.", "The transition across r²SCAN+rVV10's least direct gap, at the zone-boundary point k = (0, 1, 0), is forbidden or nearly so: its Kane energy 2|p|²/m is under 0.01 eV. The first transition at that point whose mean Kane energy is 1 eV or more lies 1.39 eV higher.", "Some polarisation reaches 1 per μm at 1.55 eV, and at 2.18 eV all of them do, a spread of 0.63 eV. By axis, it is first reached at 1.55 eV along a, 1.80 eV along b and 2.18 eV along c.", "Up to 8 eV, the mean ε₂, smoothed, has peaks of 10 at 3.3 eV and 11 at 3.8 eV.", "Light of 589 nm lies above the direct gap, so the index there is the real part of a complex one, which we haven't tested and which can change fast with the wavelength. The mean index rises by 0.3919 from 656 to 486 nm, for an Abbe number of 5.8, which doesn't count, since the crystal absorbs at or near those wavelengths.", "Sunlight (AM1.5G) offers 42.6 mA/cm² above the band gap of 1.15 eV, of which a film 500 nm thick on a mirror, with no reflection at its front, absorbs 23.4 by direct transitions. With only the radiative loss of a perfect absorber with that gap, a film's efficiency would be 18.0%. With so indirect a gap a real film also absorbs with a phonon's help, as silicon does, and could be far more efficient.", "Spin–orbit coupling, which is left out, narrows the band gap by an estimated 0.20 eV, and may move the onsets by as much. The absorption at 589 nm could then be much stronger.", "The remaining notes are on the crystal's structure and ground state.", "The magnetic order is undecided, since the lowest states are too close to rank with confidence.", "The gap depends on the order: in r²SCAN+rVV10 and on the same k-points, another state, with a net moment of 7.0 μB per formula unit, has a gap that is 0.20 eV narrower."]}, "run_times": {"this_property": ["HSE06 single point with band energies (12 atoms, 24 k-points, bands at 3 k-points, spin-polarised): 41 s on 16 vCPUs (AMD EPYC).", "PBEsol+U single point (12 atoms, 10 k-points, spin-polarised): 17 s on 4 vCPUs (AMD EPYC).", "HSE06 single point (12 atoms, 24 k-points, spin-polarised): 2.5 min on 16 vCPUs (AMD EPYC).", "r²SCAN+rVV10 single point with independent-particle optics, 2 runs (12 atoms, 120 k-points, spin-polarised): 1.8 min (1 k-point for the optics, 54 empty bands) and 16 min (100 empty bands) on 16 vCPUs (AMD EPYC).", "Together these used 5.6 vCPU-hours."]}}